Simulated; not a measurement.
{"formula": "Ho3Os", "space_group": "Pnma", "property": "Mössbauer parameters", "of": {"nucleus": "189Os"}, "method": {"name": "r²SCAN", "program": "our DFT code", "known_error": "These runs use's own PAW data, which differ from the ground state's."}, "notes": ["The parameters are for atoms at rest. Velocities are for the γ ray of 36.2 keV. The coupling is eQVzz, for the ground level's tabulated quadrupole moment Q of +860 mb (Stone, IAEA, INDC(NDS)-0833, 2021).", "The isomer shift is against a source of ¹⁸⁹Ir, from the density at the nucleus by a straight line that is fitted to the measured shifts of 5 sites. So few sites, none of them in an alloy, make the known error itself unsure, and three of them are complex ions, which we calculated in salts of our own choice. We haven't compared this nucleus's calculated couplings with measured ones. Any hyperfine field from the 4f moments of Ho is left out.", "Spin–orbit coupling is left out, which can move the gradients at and beside Os. In our tests it moved some heavy elements' by next to nothing, and Bi's in Bi₂Se₃ by over half.", "The remaining notes are on the crystal's structure and ground state.", "Ho is calculated as trivalent, with its 4f electrons held in the core, so their moment and levels are left out. Its PAW file is pslibrary's, regenerated with an added f projector that was set by agreement with VASP.", "The ground state's values with spin–orbit coupling are our DFT code's without it, plus the changes that VASP finds in r²SCAN, since our DFT code can't add it with our PAW files that hold 4f electrons in the core."], "values": {"sites": {"Os": {"isomer_shift_mm_per_s": -2.39, "quadrupole_coupling_mm_per_s": 9.89, "Vzz_1e21_V_per_m2": 13.9, "asymmetry": 0.14, "Vzz_axis": "at 17° to its shortest bond (to Ho)"}}}, "structure": {"cell": {"a": 7.325, "b": 8.96, "c": 6.284}, "sites": [["Ho", "4c", 0.0417, 0.25, 0.128], ["Ho", "8d", 0.174, 0.0633, 0.6689], ["Os", "4c", 0.384, 0.25, 0.9642]], "relaxed_in": "r²SCAN", "starting_structure": "a calculated one from the Materials Project"}, "ground_state": {"method": "r²SCAN", "program": "our DFT code", "energy_above_hull_meV_per_atom": null, "magnetic_order_without_4f_moments": null}, "notes_on_the_results": {"notes": ["By Löwdin's projections in our DFT code, Os's d orbitals hold 7.30 electrons, and dxy + dx²−y² − (dxz + dyz)/2 − dz² is −0.03, with z along the axis of Vzz. These counts move charge from anions to cations, so they compare only between sites with like neighbours, and to about 0.03 electron. A positive imbalance makes Vzz more positive, but uneven p orbitals, which aren't counted, often outweigh it.", "The remaining notes are on the crystal's structure and ground state.", "We don't give the energy above the hull, which is in doubt."]}, "run_times": {"this_property": ["Our DFT code, r²SCAN single point with electric field gradients (16 atoms, 420 k-points): 3.2 min on 4 vCPUs (Intel Xeon).", "Our DFT code, r²SCAN single point with electric field gradients on a coarser k-mesh as a check (16 atoms, 240 k-points): 64 s on 4 vCPUs (Intel Xeon).", "Our DFT code, r²SCAN single point (16 atoms, 240 k-points): 22 s on 16 vCPUs (AMD EPYC).", "Together these used 23 vCPU-minutes."]}}